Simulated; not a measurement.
{"formula": "VNi2B4", "space_group": "Immm", "property": "optical response and colour of a metal", "method": {"name": "r²SCAN", "program": "dft", "known_error": "In our tests on 21 metals, its reflectance near 633 nm missed the measured one by 4 percentage points in the median, but by 19 to 28 in copper, TiN and AuAl₂, and in an earlier test by 38 in VN."}, "notes": ["The spectrum is that of independent particles, without local fields or spin–orbit coupling. The free electrons' damping isn't calculated, but taken as 0.1 eV. The transitions between bands are smeared by 0.1 eV, and their lifetimes, which would smooth peaks and dips, are left out.", "A reflectance is a flat surface's at normal incidence, and the colour is that of its mirror reflection in daylight. They and ε are means over polarisations. The film is free-standing and has that mean ε, and the sunlight is AM1.5G. The sphere is far smaller than the wavelength, and a value for a range is a mean over photon energy.", "The lowest plasmon is taken as the first energy at which ε₁ rises through zero with an ε₂ under 2, or under 5 if that zero is sharp. The strongest peak of energy loss can lie far higher. Over 8 eV ε₁ often grazes zero, so the plasmon can be many eV wide, and another zero could have counted. Its energy hasn't been tested against measurement."], "values": {"unscreened_plasma_energy_of_free_electrons_eV": 3.63, "least_unscreened_plasma_energy_over_polarisations_eV": 2.52, "polarisation_of_plasmon_and_onset": "along b", "lowest_plasmon_eV": 23.83, "interband_onset_eV": null, "reflectance_percent": {"450 nm": 46, "550 nm": 51, "633 nm": 53, "650 nm": 53}, "permittivity_at_633_nm": {"ε1": 4.5, "ε2": 22}, "interband_ε2": {"0.5 eV": 38, "0.75 eV": 33, "1 eV": 32, "1.25 eV": 29, "1.5 eV": 21, "2 eV": 22, "3 eV": 13, "5 eV": 9.9}, "colour_CIELAB": {"L*": 77, "a*": -1, "b*": 5, "C*": 5}, "sunlight_absorbed_by_an_opaque_piece_percent": 46, "daylight_through_a_10_nm_film_percent": 22, "width_of_hyperbolic_range_eV": 0.0, "absorption_of_a_small_sphere_in_water_um2_per_um3": {"400 to 700 nm": 14, "700 to 1350 nm": 4.9}, "mean_interband_ε2_from_800_to_2500_nm": 30}, "structure": {"cell": {"a": 2.964, "b": 3.007, "c": 12.364}, "sites": [["V", "2a", 0, 0, 0], ["Ni", "4j", 0.5, 0, 0.1871], ["B", "4i", 0, 0, 0.4301], ["B", "4j", 0.5, 0, 0.3564]], "relaxed_in": "r²SCAN", "starting_structure": "a guess, made by putting other elements into another crystal's structure, and relaxing or resizing it with learned potentials"}, "ground_state": {"method": "r²SCAN", "program": "dft", "energy_above_hull_meV_per_atom": 0, "magnetic_order": "none"}, "notes_on_the_results": {"notes": ["The DFT code found the electrons' ground state again for the spectrum, with its own PAW datasets, at the structure that an earlier build had relaxed. The spectrum's ε₁ includes, at each photon energy, the part from the empty bands above those that are summed, and from the atoms' cores where their datasets allow that.", "The free electrons' plasma energy is 3.63 eV (2.5 along a, 4.5 along b and 3.5 along c). The plasmon is given for light polarised along b, where the crystal conducts best. That polarisation's ε₁ first rises through zero at 0.99 eV, but with an ε₂ of 32 that is too damped to count as a plasmon. The lowest zero that is sharp, or has little loss, is the plasmon at 23.83 eV.", "For light polarised along b, the ε₂ of the transitions between bands is already over 1 at 0.3 eV, the lowest energy that is looked at, so no onset is given. A clear window, in which it stays under 1 just above the plasmon, is looked for only where the plasmon lies under 5 eV.", "At 633 nm, depending on the polarisation, it reflects 54% along a, 53% along b and 50% along c, a contrast of 4 points.", "The absorption of a small sphere of it in water has no strong, clear peak between 0.5 and 5 eV, but rises to 43 μm² per μm³ by 5 eV. The sphere's plasmon needs ε₁ near −3.5 and a small ε₂.", "From 4.86 eV to 7.00 eV, ε₁ is negative for one polarisation and positive for another, and that is the widest of several such stretches. But to count as hyperbolic it has to be larger in size than ε₂ in both, and no such range is 0.05 eV wide. Within that stretch it comes nearest at 5.95 eV, where ε is 1.8 + 8.9i along a, −1.9 + 8.5i along b and 1.7 + 8.1i along c.", "ε₁ only grazes zero at the plasmon of 23.83 eV, so a small change in ε₁ would remove that crossing. At energies just above the plasmon it stays under 0.01, and it turns negative again at 23.97 eV. It then stays negative to the spectrum's end, at 24.00 eV."]}, "run_times": {"this_property": ["r²SCAN single point with independent-particle optics (7 atoms, 1,125 k-points, 36 empty bands, k·p interpolation between the k-points): 75 s on 16 vCPUs (Intel Xeon)."]}}